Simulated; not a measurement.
{"formula": "C15H13ClN2O3", "space_group": "P-1", "property": "electric field gradients and quadrupole couplings", "method": {"name": "r²SCAN+rVV10", "program": "dft", "known_error": "In our tests on 74 crystals, 83 quadrupole couplings of various elements lay typically 10% from the measured ones, and within 25% four times in five, though small ones can be far off."}, "notes": ["The gradients are for atoms at rest. Vzz is the tensor's principal value of largest size. A coupling is the size of eQVzz/h, for the isotope's tabulated quadrupole moment Q (Stone, IAEA, INDC(NDS)-0833, 2021). A site's number counts its element's sites in the structure's order.", "Our tests had no ²H, and no ¹⁴N in a molecule. Where water or a CH₃, NH₃ or NH₄ group turns, a measured coupling is an average, and can be far smaller.", "The remaining notes are on the crystal's structure and ground state.", "In a crystal of molecules, the gap in r²SCAN+rVV10 was typically 35 to 45% narrower than by G₀W₀ in our tests."], "caution": "Some of these results are doubtful; see the notes after them.", "values": {"sites": {"C1": {"Vzz_1e21_V_per_m2": 0.9, "asymmetry": 0.89}, "C2": {"Vzz_1e21_V_per_m2": 1.63, "asymmetry": 0.6}, "C3": {"Vzz_1e21_V_per_m2": -3.67, "asymmetry": 0.05}, "C4": {"Vzz_1e21_V_per_m2": 3.36, "asymmetry": 0.07}, "C5": {"Vzz_1e21_V_per_m2": 3.01, "asymmetry": 0.42}, "C6": {"Vzz_1e21_V_per_m2": 2.67, "asymmetry": 0.29}, "C7": {"Vzz_1e21_V_per_m2": 1.55, "asymmetry": 0.46}, "C8": {"Vzz_1e21_V_per_m2": 2.93, "asymmetry": 0.26}, "C9": {"Vzz_1e21_V_per_m2": -3.33, "asymmetry": 0.26}, "C10": {"Vzz_1e21_V_per_m2": 2.92, "asymmetry": 0.56}, "C11": {"Vzz_1e21_V_per_m2": 3.0, "asymmetry": 0.25}, "C12": {"Vzz_1e21_V_per_m2": -3.41, "asymmetry": 0.65}, "C13": {"Vzz_1e21_V_per_m2": 0.94, "asymmetry": 0.05}, "C14": {"Vzz_1e21_V_per_m2": 2.92, "asymmetry": 0.09}, "C15": {"Vzz_1e21_V_per_m2": 4.66, "asymmetry": 0.06}, "H1": {"Vzz_1e21_V_per_m2": 2.86, "asymmetry": 0.05, "isotope": "2H", "quadrupole_coupling_size_MHz": 0.197, "highest_NQR_line_MHz": 0.151}, "H2": {"Vzz_1e21_V_per_m2": 2.9, "asymmetry": 0.22, "isotope": "2H", "quadrupole_coupling_size_MHz": 0.2, "highest_NQR_line_MHz": 0.161}, "H3": {"Vzz_1e21_V_per_m2": 2.84, "asymmetry": 0.07, "isotope": "2H", "quadrupole_coupling_size_MHz": 0.196, "highest_NQR_line_MHz": 0.15}, "H4": {"Vzz_1e21_V_per_m2": 2.89, "asymmetry": 0.07, "isotope": "2H", "quadrupole_coupling_size_MHz": 0.2, "highest_NQR_line_MHz": 0.153}, "H5": {"Vzz_1e21_V_per_m2": 2.85, "asymmetry": 0.07, "isotope": "2H", "quadrupole_coupling_size_MHz": 0.197, "highest_NQR_line_MHz": 0.151}, "H6": {"Vzz_1e21_V_per_m2": 2.67, "asymmetry": 0.08, "isotope": "2H", "quadrupole_coupling_size_MHz": 0.184, "highest_NQR_line_MHz": 0.142}, "H7": {"Vzz_1e21_V_per_m2": 2.38, "asymmetry": 0.25, "isotope": "2H", "quadrupole_coupling_size_MHz": 0.164, "highest_NQR_line_MHz": 0.133}, "H8": {"Vzz_1e21_V_per_m2": 2.72, "asymmetry": 0.06, "isotope": "2H", "quadrupole_coupling_size_MHz": 0.188, "highest_NQR_line_MHz": 0.144}, "H9": {"Vzz_1e21_V_per_m2": 2.8, "asymmetry": 0.09, "isotope": "2H", "quadrupole_coupling_size_MHz": 0.193, "highest_NQR_line_MHz": 0.149}, "H10": {"Vzz_1e21_V_per_m2": 2.9, "asymmetry": 0.06, "isotope": "2H", "quadrupole_coupling_size_MHz": 0.2, "highest_NQR_line_MHz": 0.153}, "H11": {"Vzz_1e21_V_per_m2": 3.0, "asymmetry": 0.1, "isotope": "2H", "quadrupole_coupling_size_MHz": 0.208, "highest_NQR_line_MHz": 0.161}, "H12": {"Vzz_1e21_V_per_m2": 2.88, "asymmetry": 0.06, "isotope": "2H", "quadrupole_coupling_size_MHz": 0.199, "highest_NQR_line_MHz": 0.152}, "H13": {"Vzz_1e21_V_per_m2": 2.69, "asymmetry": 0.07, "isotope": "2H", "quadrupole_coupling_size_MHz": 0.186, "highest_NQR_line_MHz": 0.143}, "O1": {"Vzz_1e21_V_per_m2": 16.8, "asymmetry": 0.65, "isotope": "17O", "quadrupole_coupling_size_MHz": 10.4, "highest_NQR_line_MHz": 2.91}, "O2": {"Vzz_1e21_V_per_m2": 13.6, "asymmetry": 0.44, "isotope": "17O", "quadrupole_coupling_size_MHz": 8.45, "highest_NQR_line_MHz": 2.45}, "O3": {"Vzz_1e21_V_per_m2": -14.7, "asymmetry": 0.38, "isotope": "17O", "quadrupole_coupling_size_MHz": 9.1, "highest_NQR_line_MHz": 2.66}, "N1": {"Vzz_1e21_V_per_m2": -8.32, "asymmetry": 0.77, "isotope": "14N", "quadrupole_coupling_size_MHz": 4.11, "highest_NQR_line_MHz": 3.88}, "N2": {"Vzz_1e21_V_per_m2": -8.81, "asymmetry": 0.77, "isotope": "14N", "quadrupole_coupling_size_MHz": 4.35, "highest_NQR_line_MHz": 4.11}, "Cl": {"Vzz_1e21_V_per_m2": 35.4, "asymmetry": 0.13, "Vzz_axis": "towards a neighbouring C", "isotope": "35Cl", "quadrupole_coupling_size_MHz": 70.0, "highest_NQR_line_MHz": 35.1}}}, "structure": {"cell": {"a": 5.006, "b": 10.504, "c": 12.612, "alpha": 87.04, "beta": 81.4, "gamma": 90.22}, "sites": [["C", "2i", 0.054, 0.3356, 0.4482], ["C", "2i", 0.0646, 0.3189, 0.9326], ["C", "2i", 0.067, 0.8626, 0.3938], ["C", "2i", 0.1029, 0.8356, 0.8816], ["C", "2i", 0.1231, 0.4349, 0.3659], ["C", "2i", 0.1207, 0.1307, 0.0466], ["C", "2i", 0.1414, 0.225, 0.6135], ["C", "2i", 0.1624, 0.6503, 0.9947], ["C", "2i", 0.1588, 0.7524, 0.5565], ["C", "2i", 0.1589, 0.408, 0.839], ["C", "2i", 0.1997, 0.3209, 0.5349], ["C", "2i", 0.2033, 0.2077, 0.9547], ["C", "2i", 0.216, 0.8513, 0.4784], ["C", "2i", 0.2455, 0.7262, 0.9024], ["C", "2i", 0.3134, 0.0491, 0.3237], ["H", "2i", 0.163, 0.8953, 0.8093], ["H", "2i", 0.2362, 0.5766, 0.1963], ["H", "2i", 0.231, 0.0446, 0.0612], ["H", "2i", 0.2554, 0.2143, 0.6798], ["H", "2i", 0.2718, 0.5643, 0.0108], ["H", "2i", 0.3024, 0.4942, 0.3671], ["H", "2i", 0.2403, 0.6669, 0.6831], ["H", "2i", 0.2668, 0.098, 0.3982], ["H", "2i", 0.3119, 0.1172, 0.2558], ["H", "2i", 0.364, 0.3873, 0.539], ["H", "2i", 0.3788, 0.9164, 0.4856], ["H", "2i", 0.4195, 0.6984, 0.8468], ["H", "2i", 0.5121, 0.0052, 0.3193], ["O", "2i", 0.1097, 0.956, 0.3151], ["O", "2i", 0.307, 0.7447, 0.6366], ["O", "2i", 0.3978, 0.4399, 0.8122], ["N", "2i", 0.0396, 0.5448, 0.2132], ["N", "2i", 0.0284, 0.548, 0.7081], ["Cl", "2i", 0.4769, 0.1577, 0.8657]], "relaxed_in": "r²SCAN+rVV10", "starting_structure": "a measured one from the Crystallography Open Database"}, "ground_state": {"method": "r²SCAN+rVV10", "program": "dft", "energy_above_hull_meV_per_atom": 282, "magnetic_order": "none"}, "notes_on_the_results": {"notes": ["By Löwdin's projections, Cl's p orbital along the axis of Vzz holds 1.27 electrons, and the two across it 1.93 each on average. These counts move charge from anions to cations, so they compare only between sites with like neighbours, and to about 0.03 electron. In our tests such counts followed large changes of a gradient, but not always those of about 10%.", "Where the asymmetry is near 1, Vzz's sign and axis say little.", "The remaining notes are on the crystal's structure and ground state.", "Its volume ends 7% smaller than in the measured structure from which it began. The calculation leaves out thermal and zero-point expansion."]}, "run_times": {"this_property": ["r²SCAN+rVV10 single point with electric field gradients (68 atoms, 72 k-points): 43 s on 16 vCPUs (Intel Xeon).", "r²SCAN+rVV10 single point (68 atoms, 72 k-points): 89 s on 16 vCPUs (Intel Xeon).", "Together these used 35 vCPU-minutes."]}}